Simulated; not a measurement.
{"series": "desorption of a group V dimer, as the strain changes (reaction: 2 As (top layer) → As₂(g) + a dimer vacancy; crystal: Si; face: (001)-2×1; cover of the other sites: none; at the two atoms of one dimer (bare As and bare As))", "what_changes": "the strain", "about": "These values are gathered from the members' own records, and the series may have further members that aren't given here. A pair of members is compared in the methods that have both. The methods disagree on it if two put it in opposite orders, each by more than any stated margin, and it's otherwise too close to tell if one is within that margin. Signs are counted likewise. A percentage is null where the mean size is within the margin. Agreement between methods doesn't show that they're right.", "quantities": [{"quantity": "the largest rise on the whole way from the reactants to the products, any desorption included, in eV", "methods_and_checks": ["Plane-wave PAW DFT on slabs in the DFT code, with no zero-point terms. A learned potential proposed the structures, r²SCAN+rVV10 converged them, and any other method is a single point on those. This sort of step hasn't been checked against measurements. Where 17 of our saddles' energies from the gas were set against experiments, mostly for small molecules on silicon and metals, r²SCAN+rVV10 was off by 0.38 eV on average (70% of their mean size), and too low in 16. On the same structures the error was 0.30 eV (55%) in rev-vdW-DF2, 0.28 eV (51%) in RPBE. RPBE has no dispersion term, so can put a state that dispersion binds, as it does a large adsorbed molecule, far too high. The methods' agreement is therefore also counted without it."], "members": [{"member": "strained by −3.0% in its plane", "note": "No path was found."}, {"member": "none", "note": "No saddle was found. Its own record lists a doubt. The program warned of one of its states in RPBE.", "r²SCAN+rVV10": 5.37, "HSE06-D3(BJ)": 5.95, "rev-vdW-DF2": 4.93, "RPBE": 4.25}, {"member": "strained by +3.0% in its plane", "note": "No saddle was found.", "r²SCAN+rVV10": 5.36, "HSE06-D3(BJ)": 5.66, "rev-vdW-DF2": 4.86, "RPBE": 4.18}], "agreement": {"margin": 0.03, "all methods but RPBE": {"on_each_member's_sign": {"agree": 2, "disagree": 0}, "on_each_pair's_order": {"agree": 0, "disagree": 0, "too_close_to_tell": 1}}, "all methods": {"on_each_member's_sign": {"agree": 2, "disagree": 0}, "on_each_pair's_order": {"agree": 0, "disagree": 0, "too_close_to_tell": 1}}, "HSE06-D3(BJ) against r²SCAN+rVV10": {"on_each_member's_sign": {"agree": 2, "disagree": 0}, "on_each_pair's_order": {"agree": 0, "disagree": 0, "too_close_to_tell": 1}, "mean_difference": 0.44, "mean_absolute_difference_as_percent_of_the_mean_size": 8.2, "mean_absolute_difference_in_changes_between_members_as_percent_of_their_mean_size": null}, "rev-vdW-DF2 against r²SCAN+rVV10": {"on_each_member's_sign": {"agree": 2, "disagree": 0}, "on_each_pair's_order": {"agree": 0, "disagree": 0, "too_close_to_tell": 1}, "mean_difference": -0.47, "mean_absolute_difference_as_percent_of_the_mean_size": 8.8, "mean_absolute_difference_in_changes_between_members_as_percent_of_their_mean_size": null}, "RPBE against r²SCAN+rVV10": {"on_each_member's_sign": {"agree": 2, "disagree": 0}, "on_each_pair's_order": {"agree": 0, "disagree": 0, "too_close_to_tell": 1}, "mean_difference": -1.15, "mean_absolute_difference_as_percent_of_the_mean_size": 21.4, "mean_absolute_difference_in_changes_between_members_as_percent_of_their_mean_size": null}}}, {"quantity": "the reaction energy, in eV", "methods_and_checks": ["Plane-wave PAW DFT on slabs in the DFT code, with no zero-point terms. A learned potential proposed the structures, r²SCAN+rVV10 converged them, and any other method is a single point on those. This sort of step hasn't been checked against measurements. Where 17 of our saddles' energies from the gas were set against experiments, mostly for small molecules on silicon and metals, r²SCAN+rVV10 was off by 0.38 eV on average (70% of their mean size), and too low in 16. On the same structures the error was 0.30 eV (55%) in rev-vdW-DF2, 0.28 eV (51%) in RPBE. RPBE has no dispersion term, so can put a state that dispersion binds, as it does a large adsorbed molecule, far too high. The methods' agreement is therefore also counted without it."], "members": [{"member": "strained by −3.0% in its plane", "r²SCAN+rVV10": 4.67, "HSE06-D3(BJ)": 5.31, "rev-vdW-DF2": 4.15, "RPBE": 3.36}, {"member": "none", "note": "Its own record lists a doubt. The program warned of one of its states in RPBE.", "r²SCAN+rVV10": 5.37, "HSE06-D3(BJ)": 5.95, "rev-vdW-DF2": 4.93, "RPBE": 4.25}, {"member": "strained by +3.0% in its plane", "r²SCAN+rVV10": 5.34, "HSE06-D3(BJ)": 5.66, "rev-vdW-DF2": 4.86, "RPBE": 4.18}], "agreement": {"margin": 0.03, "all methods but RPBE": {"on_each_member's_sign": {"agree": 3, "disagree": 0}, "on_each_pair's_order": {"agree": 2, "disagree": 0, "too_close_to_tell": 1}}, "all methods": {"on_each_member's_sign": {"agree": 3, "disagree": 0}, "on_each_pair's_order": {"agree": 2, "disagree": 0, "too_close_to_tell": 1}}, "HSE06-D3(BJ) against r²SCAN+rVV10": {"on_each_member's_sign": {"agree": 3, "disagree": 0}, "on_each_pair's_order": {"agree": 2, "disagree": 0, "too_close_to_tell": 1}, "mean_difference": 0.513, "mean_absolute_difference_as_percent_of_the_mean_size": 10.0, "mean_absolute_difference_in_changes_between_members_as_percent_of_their_mean_size": 45.7}, "rev-vdW-DF2 against r²SCAN+rVV10": {"on_each_member's_sign": {"agree": 3, "disagree": 0}, "on_each_pair's_order": {"agree": 2, "disagree": 0, "too_close_to_tell": 1}, "mean_difference": -0.48, "mean_absolute_difference_as_percent_of_the_mean_size": 9.4, "mean_absolute_difference_in_changes_between_members_as_percent_of_their_mean_size": 11.4}, "RPBE against r²SCAN+rVV10": {"on_each_member's_sign": {"agree": 3, "disagree": 0}, "on_each_pair's_order": {"agree": 2, "disagree": 0, "too_close_to_tell": 1}, "mean_difference": -1.2, "mean_absolute_difference_as_percent_of_the_mean_size": 23.3, "mean_absolute_difference_in_changes_between_members_as_percent_of_their_mean_size": 27.1}}}]}